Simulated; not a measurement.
{"material": "amorphous SiO₂/largely crystalline HfO₂ with an oxide layer of 75% Ge and 25% Dy", "family": "dipole layers between amorphous silica and largely crystalline hafnia", "design": {"dopant": "Dy", "codopant": "Ge", "share": 75}, "added_cations_1e14_per_cm2": {"Dy": 1.81, "Ge": 5.44}, "method": "Learned potentials made this structure. NEP89 quenched the two films, and PET-MAD relaxed them, and then, with every mass set to 25 u, melted the middle of the stack at 5000 K, held it at 3200 K for 4.5 ps, cooled it to 1400 K in 9 ps and then to 100 K, and relaxed it. r²SCAN in our DFT code at 500 eV (PAW, Γ point, dipole correction) then relaxed it for up to 12 steps, towards 0.12 eV/Å. Atoms tagged 0 stayed where the potentials put them, and those tagged 2 moved as one body. The undoped stacks' and crystalline oxides' values were calculated beforehand in our DFT code, with the same PAW files. A threshold shift is the vacuum step of a blank, which is the same stack with a layer of HfO₂, less this stack's. The learned potential is poor for open 4f shells, so it melted Y in place of Dy, and only the DFT relaxation tells the two apart. There Dy is trivalent, with its 4f electrons held in the core, so their levels are left out of the gap.", "check_against_measurements": "This method missed its check: for six elements, differences between mean shifts were 0.32 V off, where 0.25 was allowed and predicting no change gives 0.44. That supports a large change's direction, and not its size. The other quantities are unchecked. Measured with Dy alone, in other stacks: about −0.25 V from a 1 nm cap, of which an unknown share reached the interface (Van Elshocht et al., Journal of Vacuum Science and Technology B 27, 209, 2009). No measured shift was compared for Ge.", "limits": "There is no silicon channel, gate metal or fixed charge, and the layer was put at the interface by hand. The potentials have no explicit long-range electrostatics. PET-MAD's energies favour large dipoles more than r²SCAN's do, so it probably exaggerates differences between layers. The slab's free faces can set its gap. The melt's height is fixed by an assumed volume for each oxide, which the added thickness mostly repeats.", "note": "This is one small glass. Its step scatters from glass to glass by 0.6 to 1.2 V, depending on the layer, so only the mean of many is a prediction. A state's shares are as our DFT code divides it among the atoms, and another division would give other shares.", "caution": "Some of these results are doubtful; see the notes after them.", "zero_of_the_shifts": "The blank only adds HfO₂ to HfO₂, which should shift nothing, yet its vacuum step lies 0.26 ± 0.05 V from that of the stack with no layer, for an unknown cause. So the zero of these shifts is unsure by about that much, and those from the blank were mostly more negative than the measured ones. This layer's mean shift is negative from the blank and positive from the stack with no layer, so the calculation doesn't show which way it moves a threshold.", "threshold_shift_of_all_cells_V": {"mean": -0.14, "standard_error": 0.072, "cells": 127, "mean_from_the_stack_with_no_layer": 0.128}, "r2SCAN": {"vacuum_step_hafnia_less_silica_eV": -1.642, "slab_gap_eV": 4.032, "highest_filled_state_shares": {"Si": 0.0, "O": 0.95, "Hf": 0.04, "Dy": 0.0, "Ge": 0.0}, "lowest_empty_state_shares": {"Si": 0.03, "O": 0.55, "Hf": 0.19, "Dy": 0.01, "Ge": 0.22}, "threshold_shift_V": -0.333, "largest_force_left_eV_per_angstrom": 0.071, "dopants": {"Dy": {"effective_coordination_number": 5.14, "oxygen_bond_angstrom": 2.219, "share_of_its_oxygens_on_Si": 0.56, "share_of_its_oxygens_on_Hf": 0.33}, "Ge": {"effective_coordination_number": 4.35, "oxygen_bond_angstrom": 1.783, "share_of_its_oxygens_on_Si": 0.38, "share_of_its_oxygens_on_Hf": 0.54}}, "Si_O_Si_bridges": 40, "oxygens_on_one_Si": 17, "O_O_bonds": 0}, "structure_from_the_learned_potentials": {"cell_angstrom": [10.5, 10.5, 29.0], "elements": "Si Si O O O Si O Si Si O O Si O O Si O O O O O O Si O O Si Si Si Si O O O Si O O O O Si O Si O O O O O Si O O O Si O O Si O Si O O Si O O O Si O Si O O O O O Si O Si O O O O Hf O Hf O Hf O O Hf O Hf Hf O O Hf O O O Hf O Hf O Hf O O O Hf O Hf O Hf Hf O Hf O O O O O O O O O O O O Hf O O O O Hf Hf O O Hf O O O Hf Hf Hf O Hf O O Hf O O O Dy O Ge O Ge O Ge O Ge O O O O Ge Dy O Ge O O O O O O", "tags": "01101100010001111011011010111101100111011111110010010011101000001100010021211111222212222112121221111122111221211121212122121212122221222111221111111111111111111111111", "positions_angstrom": [[5.265, 9.789, 6.129], [7.584, 5.742, 9.199], [2.46, 6.426, 12.202], [4.364, 3.748, 6.534], [8.634, 5.166, 10.316], [2.067, 4.866, 11.956], [2.082, 4.79, 7.184], [4.171, 7.804, 8.142], [0.012, 1.104, 6.856], [3.903, 10.118, 11.844], [4.382, 6.175, 7.862], [0.307, 8.926, 5.864], [2.952, 1.602, 7.339], [6.803, 8.5, 16.46], [8.553, 9.278, 10.684], [6.686, 3.474, 14.794], [9.672, 3.162, 17.463], [5.263, 8.869, 7.506], [9.827, 2.797, 10.781], [9.123, 0.255, 10.409], [6.665, 4.502, 8.654], [4.641, 9.163, 12.942], [1.809, 2.942, 9.051], [0.81, 10.486, 5.968], [7.714, 6.759, 16.385], [8.231, 9.89, 6.101], [2.36, 7.278, 13.54], [5.826, 7.999, 10.572], [3.392, 4.276, 11.227], [2.115, 1.379, 12.719], [0.596, 0.721, 8.354], [9.901, 4.698, 17.014], [1.899, 4.019, 13.347], [3.448, 6.298, 5.493], [4.139, 8.991, 5.203], [6.937, 9.205, 10.466], [2.457, 0.259, 11.581], [7.649, 2.198, 9.575], [2.056, 1.378, 8.672], [1.216, 9.703, 11.74], [9.295, 8.244, 9.681], [0.771, 7.853, 13.691], [6.583, 6.679, 10.052], [5.39, 5.096, 12.925], [10.008, 4.308, 10.234], [4.422, 2.667, 13.075], [1.498, 8.148, 5.073], [10.365, 4.466, 8.661], [8.593, 1.733, 10.816], [6.758, 9.815, 5.442], [2.825, 8.132, 7.284], [6.353, 3.118, 9.427], [8.307, 6.558, 7.954], [2.994, 7.885, 5.676], [4.421, 8.086, 9.714], [2.602, 0.695, 10.02], [4.762, 3.922, 12.018], [8.932, 0.849, 6.493], [7.865, 1.65, 12.223], [9.318, 9.075, 5.175], [3.603, 5.219, 6.754], [0.397, 2.699, 6.745], [4.455, 2.186, 7.14], [5.073, 0.924, 6.303], [5.794, 3.37, 10.928], [0.716, 4.928, 11.108], [5.297, 2.321, 8.539], [10.45, 8.149, 7.283], [1.056, 3.74, 7.854], [5.393, 7.976, 12.12], [9.045, 8.014, 8.112], [8.076, 9.159, 7.534], [2.023, 5.718, 23.867], [3.41, 8.446, 13.741], [9.018, 5.718, 23.864], [6.042, 8.485, 18.595], [5.886, 7.163, 20.112], [4.032, 6.282, 19.819], [10.341, 5.43, 18.401], [7.607, 0.878, 19.876], [9.012, 2.909, 23.923], [2.017, 0.468, 23.873], [0.27, 1.76, 23.501], [0.274, 0.506, 21.918], [0.362, 3.338, 19.377], [9.025, 9.597, 22.404], [9.023, 0.47, 23.875], [0.269, 3.233, 22.115], [3.771, 7.008, 23.499], [7.249, 6.806, 18.015], [4.21, 7.872, 18.319], [5.52, 8.158, 23.926], [7.614, 5.828, 19.852], [5.516, 0.468, 23.86], [0.587, 7.191, 15.757], [7.278, 0.501, 21.917], [2.021, 4.346, 22.396], [6.81, 6.38, 15.084], [1.623, 4.622, 20.297], [3.823, 4.992, 18.328], [2.393, 1.746, 17.218], [5.451, 10.049, 20.139], [9.016, 4.344, 22.398], [7.256, 5.754, 21.917], [0.366, 6.604, 19.949], [2.247, 8.637, 18.22], [3.198, 2.849, 15.556], [5.514, 4.348, 22.4], [2.023, 2.91, 23.924], [8.95, 7.101, 20.27], [2.021, 8.16, 23.925], [2.179, 9.813, 20.215], [1.702, 1.765, 19.7], [6.114, 4.312, 17.427], [7.275, 8.479, 22.114], [0.364, 8.511, 18.965], [5.516, 5.716, 23.878], [8.936, 9.842, 20.337], [3.758, 0.499, 21.912], [9.45, 1.712, 19.657], [5.521, 9.59, 22.396], [5.513, 2.908, 23.924], [9.161, 7.438, 16.04], [3.772, 8.475, 22.106], [7.121, 10.258, 18.236], [3.766, 1.759, 23.493], [2.723, 5.021, 16.521], [3.768, 3.222, 22.099], [5.519, 4.571, 20.225], [7.27, 7.008, 23.501], [0.274, 8.479, 22.104], [0.275, 5.756, 21.912], [7.263, 3.228, 22.105], [0.233, 0.053, 19.684], [0.273, 7.012, 23.495], [2.022, 9.596, 22.398], [3.775, 5.752, 21.915], [3.668, 0.682, 19.82], [3.39, 10.43, 17.962], [2.311, 7.242, 19.947], [7.266, 1.762, 23.495], [9.026, 8.158, 23.927], [1.695, 3.532, 17.68], [9.008, 4.362, 20.293], [6.388, 1.521, 13.685], [1.415, 1.264, 15.472], [5.223, 3.633, 18.713], [4.085, 2.292, 18.598], [0.335, 10.462, 15.949], [4.378, 5.212, 15.537], [5.836, 5.003, 14.656], [0.863, 0.454, 17.753], [2.735, 2.554, 13.867], [2.263, 6.362, 14.836], [0.48, 5.078, 15.888], [1.355, 8.997, 16.242], [5.554, 10.065, 13.852], [7.627, 10.037, 16.507], [7.54, 2.93, 16.802], [8.409, 5.129, 16.561], [0.002, 9.306, 12.932], [10.064, 10.226, 14.311], [1.926, 6.786, 17.297], [7.118, 0.989, 15.725], [9.016, 8.823, 12.183], [6.668, 2.4, 19.007], [9.306, 10.231, 16.802]]}, "structure_after_r2SCAN": {"cell_angstrom": [10.5, 10.5, 29.0], "elements": "Si Si O O O Si O Si Si O O Si O O Si O O O O O O Si O O Si Si Si Si O O O Si O O O O Si O Si O O O O O Si O O O Si O O Si O Si O O Si O O O Si O Si O O O O O Si O Si O O O O Hf O Hf O Hf O O Hf O Hf Hf O O Hf O O O Hf O Hf O Hf O O O Hf O Hf O Hf Hf O Hf O O O O O O O O O O O O Hf O O O O Hf Hf O O Hf O O O Hf Hf Hf O Hf O O Hf O O O Dy O Ge O Ge O Ge O Ge O O O O Ge Dy O Ge O O O O O O", "tags": "01101100010001111011011010111101100111011111110010010011101000001100010021211111222212222112121221111122111221211121212122121212122221222111221111111111111111111111111", "positions_angstrom": [[5.265, 9.789, 6.129], [7.57, 5.751, 9.192], [2.48, 6.412, 12.181], [4.364, 3.748, 6.534], [8.614, 5.184, 10.311], [1.999, 4.862, 11.977], [2.082, 4.79, 7.184], [4.171, 7.804, 8.142], [0.012, 1.104, 6.856], [3.978, 10.206, 11.831], [4.382, 6.175, 7.862], [0.307, 8.926, 5.864], [2.952, 1.602, 7.339], [6.774, 8.664, 16.286], [8.557, 9.305, 10.678], [6.606, 3.636, 14.838], [9.613, 3.324, 17.306], [5.263, 8.869, 7.506], [9.813, 2.83, 10.796], [9.114, 0.299, 10.474], [6.665, 4.502, 8.654], [4.702, 9.235, 12.92], [1.8, 2.939, 9.052], [0.81, 10.486, 5.968], [7.723, 6.976, 16.221], [8.231, 9.89, 6.101], [2.423, 7.32, 13.478], [5.835, 8.03, 10.553], [3.287, 4.223, 11.227], [2.096, 1.415, 12.625], [0.596, 0.721, 8.354], [9.858, 4.862, 16.873], [1.798, 4.017, 13.363], [3.448, 6.298, 5.493], [4.139, 8.991, 5.203], [6.947, 9.234, 10.44], [2.511, 0.288, 11.537], [7.604, 2.218, 9.652], [2.056, 1.378, 8.672], [1.31, 9.674, 11.642], [9.307, 8.283, 9.672], [0.833, 7.899, 13.616], [6.577, 6.705, 10.033], [5.234, 5.145, 12.911], [9.989, 4.333, 10.232], [4.33, 2.69, 13.128], [1.498, 8.148, 5.073], [10.365, 4.466, 8.661], [8.575, 1.777, 10.876], [6.758, 9.815, 5.442], [2.825, 8.132, 7.284], [6.315, 3.137, 9.457], [8.307, 6.558, 7.954], [2.994, 7.885, 5.676], [4.417, 8.103, 9.713], [2.668, 0.69, 9.974], [4.647, 3.908, 12.039], [8.932, 0.849, 6.493], [7.864, 1.735, 12.295], [9.318, 9.075, 5.175], [3.603, 5.219, 6.754], [0.397, 2.699, 6.745], [4.455, 2.186, 7.14], [5.073, 0.924, 6.303], [5.717, 3.399, 10.952], [0.657, 4.992, 11.125], [5.297, 2.321, 8.539], [10.45, 8.149, 7.283], [1.056, 3.74, 7.854], [5.43, 8.027, 12.108], [9.045, 8.014, 8.112], [8.076, 9.159, 7.534], [1.965, 5.831, 23.771], [3.447, 8.514, 13.681], [8.961, 5.831, 23.768], [6.025, 8.575, 18.457], [5.856, 7.217, 19.95], [3.966, 6.395, 19.735], [10.276, 5.566, 18.282], [7.559, 0.95, 19.788], [8.954, 3.021, 23.827], [1.96, 0.58, 23.777], [0.212, 1.872, 23.405], [0.216, 0.619, 21.822], [0.287, 3.478, 19.264], [8.968, 9.71, 22.308], [8.966, 0.582, 23.779], [0.211, 3.345, 22.019], [3.713, 7.121, 23.404], [7.341, 7.056, 17.872], [4.178, 7.971, 18.224], [5.463, 8.27, 23.831], [7.505, 5.865, 19.659], [5.458, 0.58, 23.764], [0.608, 7.31, 15.66], [7.221, 0.613, 21.821], [1.964, 4.458, 22.3], [6.824, 6.569, 14.905], [1.559, 4.733, 20.194], [3.856, 5.061, 18.259], [2.387, 1.929, 17.178], [5.415, 10.134, 20.042], [8.958, 4.456, 22.302], [7.199, 5.867, 21.821], [0.27, 6.741, 19.845], [2.24, 8.736, 18.126], [3.192, 3.074, 15.571], [5.456, 4.46, 22.304], [1.965, 3.023, 23.828], [8.87, 7.161, 20.117], [1.963, 8.273, 23.829], [2.136, 9.951, 20.112], [1.634, 1.88, 19.557], [6.483, 4.672, 17.942], [7.218, 8.591, 22.019], [0.328, 8.669, 18.829], [5.458, 5.828, 23.782], [8.918, 9.959, 20.249], [3.701, 0.611, 21.816], [9.374, 1.812, 19.474], [5.464, 9.702, 22.3], [5.456, 3.021, 23.828], [9.185, 7.627, 15.867], [3.714, 8.587, 22.011], [7.158, 10.317, 18.151], [3.708, 1.871, 23.397], [2.749, 5.124, 16.438], [3.71, 3.335, 22.003], [5.394, 4.654, 20.25], [7.212, 7.12, 23.405], [0.216, 8.591, 22.009], [0.218, 5.868, 21.816], [7.206, 3.341, 22.009], [0.192, 0.186, 19.536], [0.216, 7.124, 23.399], [1.965, 9.709, 22.302], [3.717, 5.864, 21.82], [3.65, 0.787, 19.725], [3.339, 10.563, 17.877], [2.254, 7.369, 19.855], [7.209, 1.874, 23.4], [8.968, 8.271, 23.831], [1.627, 3.691, 17.605], [8.96, 4.441, 20.189], [6.31, 1.65, 13.69], [1.545, 1.415, 15.289], [5.205, 3.757, 18.732], [4.016, 2.451, 18.526], [0.362, 10.612, 15.791], [4.544, 5.374, 15.721], [5.819, 5.182, 14.587], [0.795, 0.68, 17.546], [2.566, 2.518, 13.938], [2.359, 6.437, 14.797], [0.466, 5.232, 15.777], [1.349, 9.141, 16.144], [5.619, 10.125, 13.84], [7.572, 10.211, 16.393], [7.492, 3.142, 16.794], [8.386, 5.32, 16.386], [0.073, 9.336, 12.819], [10.212, 10.383, 14.123], [1.908, 6.899, 17.223], [6.956, 1.194, 15.76], [9.054, 8.822, 12.162], [6.499, 2.39, 18.926], [9.257, 10.476, 16.528]]}, "notes_on_the_results": {"known_limit": "Where our DFT code holds a lanthanide's 4f shell in the core, it uses pslibrary's PAW files with an added f projector. That projector was set by agreement with VASP, so a repeat in VASP isn't wholly independent. "}, "run_times": ["melt and quench of 2 cells with the learned potential PET-MAD, 64 runs (167 atoms): 2,056 to 4,812 s each on 4 vCPUs (AMD EPYC, Intel Xeon).", "r²SCAN relaxation in our DFT code, 127 runs (167 atoms): 103 to 2,742 s each on 16 vCPUs (AMD EPYC, Intel Xeon).", "HSE06 single point in our DFT code, 4 runs (167 atoms): 572 to 2,752 s each on 16 vCPUs (AMD EPYC, Intel Xeon)."]}